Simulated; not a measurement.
{"formula": "Ca8Pt2Ag", "space_group": "Cm", "property": "plasma frequency and Fermi velocity", "method": {"name": "r²SCAN", "program": "The DFT code and BoltzTraP2 26.3.1", "known_error": "In our tests on 28 metals, its plasma frequencies missed the measured ones by 13% in the median and were mostly too high, most of all in the magnets Fe and FeSn, at 1.7 and 2.6 times the measured."}, "notes": ["BoltzTraP2 interpolated the bands from 1412 irreducible k-points. The sums over the Fermi surface are at 300 K, without spin–orbit coupling. The plasma frequency is Drude's, unscreened. All electrons are taken to have one mean free path λ, which isn't calculated. Correlations that make electrons heavier are left out."], "structure": {"cell": {"a": 8.987, "b": 13.146, "c": 5.926, "beta": 104.27}, "sites": [["Ca", "2a", 0, 0, 0], ["Ca", "2a", 0.2498, 0, 0.5939], ["Ca", "4b", 0.1215, 0.2632, 0.7934], ["Ca", "4b", 0.3219, 0.3659, 0.3794], ["Ca", "4b", 0.4239, 0.1347, 0.1998], ["Pt", "4b", 0.1246, 0.1859, 0.2975], ["Ag", "2a", 0.625, 0, 0.9108]], "relaxed_in": "r²SCAN", "starting_structure": "a calculated one from the Alexandria database"}, "values": {"plasma_frequency_eV": 2.61, "rms_fermi_velocity_1e5_m_per_s": 3.25, "resistivity_times_mean_free_path_1e-16_ohm_m2": 25.5, "lowest_plasma_frequency_eV": 2.5, "highest_plasma_frequency_eV": 2.71, "resistivity_times_mean_free_path_along_best_axis_1e-16_ohm_m2": 23.8, "resistivity_times_mean_free_path_along_worst_axis_1e-16_ohm_m2": 28.5}, "ground_state": {"method": "r²SCAN", "program": "dft", "energy_above_hull_meV_per_atom": 63, "magnetic_order": "none"}, "notes_on_the_results": {"notes": ["The plasma frequency is 2.71 eV at 10° from a, 2.62 at 10° from the normal to the ab plane and 2.50 along b, with a root mean square of 2.61. On their own k-mesh, these sums have 0.76 states per eV and atom at the Fermi level.", "The resistivity times λ is 23.8 × 10⁻¹⁶ Ω m² at 20° from a, 24.6 at 20° from the normal to the ab plane and 28.5 along b, with a harmonic mean of 25.5."]}, "run_times": {"this_property": ["r²SCAN single point with band energies, 8 runs (11 atoms, 150 k-points): from 22 s (bands at 67 k-points) to 70 s (bands at 706 k-points) on 16 vCPUs (AMD EPYC), summing to 6.6 min.", "BoltzTraP2, band interpolation and Boltzmann transport, 4 runs (11 atoms): from 4 s (6 bands, 67 irreducible k-points) to 12 s (7 bands, 1,412 irreducible k-points) on 4 vCPUs (AMD EPYC), summing to 24 s.", "Together these used 1.8 vCPU-hours."]}}